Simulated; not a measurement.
{"formula": "La2ZnPtO6", "space_group": "P2_1/c", "property": "infrared spectrum", "method": {"name": "r²SCAN, from the harmonic vibrations at Γ and the Born charges", "program": "dft", "known_error": "In our tests of r²SCAN on 200 measured infrared and Raman lines of 41 crystals, half of the frequencies were within 1.6% and nine in ten within 7%, soft ones worst, but no intensity was compared with a measurement."}, "notes": ["By symmetry, the optical modes are 12Ag + 12Bg, seen in Raman spectra alone; and 17Au + 16Bu, seen in infrared spectra alone.", "Only a few kinds of bond are examined in naming a mode's motion, so it may also stretch others.", "The lines are at their harmonic, transverse frequencies. Stability away from Γ wasn't calculated. Intensities are areas, averaged over directions and for a mole of the formula as it's written. A relative one has the largest as 100, and is null where symmetry forbids the line. Brackets give the direction of the field that is absorbed. Only the main shares of the kinetic energy are given.", "The values leave out spin–orbit coupling.", "The remaining notes are on the crystal's structure and ground state.", "The gap of an oxide of Zn, Cd, In or tetravalent Sn in r²SCAN is often half the real one."], "caution": "Some of these results are doubtful; see the notes after them.", "values": {"infrared_active_lines": 33, "strongest_line_cm-1": 395, "its_intensity_km_per_mol": 1040, "total_intensity_km_per_mol": 7619, "highest_polar_longitudinal_frequency_cm-1": 639, "lines": [{"frequency_cm-1": 77, "symmetry": "Au (∥ b)", "relative_intensity": 0, "raman_active": false, "kinetic_energy": "La 77%"}, {"frequency_cm-1": 88, "symmetry": "Ag", "relative_intensity": null, "raman_active": true, "kinetic_energy": "La 92%"}, {"frequency_cm-1": 94, "symmetry": "Bg", "relative_intensity": null, "raman_active": true, "kinetic_energy": "La 96%"}, {"frequency_cm-1": 112, "symmetry": "Au (∥ b)", "relative_intensity": 4, "raman_active": false, "kinetic_energy": "La 67%, Zn 19%"}, {"frequency_cm-1": 115, "symmetry": "Bu (⊥ b)", "relative_intensity": 4, "raman_active": false, "kinetic_energy": "La 55%, Pt 27%"}, {"frequency_cm-1": 122, "symmetry": "Bu (⊥ b)", "relative_intensity": 0, "raman_active": false, "kinetic_energy": "Pt 47%, Zn 33%"}, {"frequency_cm-1": 124, "symmetry": "Au (∥ b)", "relative_intensity": 0, "raman_active": false, "kinetic_energy": "Pt 47%, Zn 22%, La 19%"}, {"frequency_cm-1": 134, "symmetry": "Ag", "relative_intensity": null, "raman_active": true, "kinetic_energy": "La 94%"}, {"frequency_cm-1": 134, "symmetry": "Bu (⊥ b)", "relative_intensity": 35, "raman_active": false, "kinetic_energy": "La 54%, Pt 32%"}, {"frequency_cm-1": 136, "symmetry": "Ag", "relative_intensity": null, "raman_active": true, "kinetic_energy": "La 80%, O 20%"}, {"frequency_cm-1": 139, "symmetry": "Bu (⊥ b)", "relative_intensity": 29, "raman_active": false, "kinetic_energy": "La 52%, Pt 27%"}, {"frequency_cm-1": 140, "symmetry": "Au (∥ b)", "relative_intensity": 22, "raman_active": false, "kinetic_energy": "La 45%, Pt 32%, Zn 17%"}, {"frequency_cm-1": 151, "symmetry": "Au (∥ b)", "relative_intensity": 4, "raman_active": false, "kinetic_energy": "Pt 66%, Zn 22%"}, {"frequency_cm-1": 152, "symmetry": "Bg", "relative_intensity": null, "raman_active": true, "kinetic_energy": "La 93%"}, {"frequency_cm-1": 154, "symmetry": "Bg", "relative_intensity": null, "raman_active": true, "kinetic_energy": "La 72%, O 28%"}, {"frequency_cm-1": 178, "symmetry": "Bg", "relative_intensity": null, "raman_active": true, "kinetic_energy": "O 81%, La 19%"}, {"frequency_cm-1": 181, "symmetry": "Au (∥ b)", "relative_intensity": 16, "raman_active": false, "kinetic_energy": "Zn 66%, Pt 25%"}, {"frequency_cm-1": 191, "symmetry": "Bu (⊥ b)", "relative_intensity": 22, "raman_active": false, "kinetic_energy": "Zn 77%"}, {"frequency_cm-1": 192, "symmetry": "Bu (⊥ b)", "relative_intensity": 20, "raman_active": false, "kinetic_energy": "Zn 74%"}, {"frequency_cm-1": 196, "symmetry": "Ag", "relative_intensity": null, "raman_active": true, "kinetic_energy": "O 75%, La 25%"}, {"frequency_cm-1": 204, "symmetry": "Au (∥ b)", "relative_intensity": 10, "raman_active": false, "kinetic_energy": "Zn 85%"}, {"frequency_cm-1": 209, "symmetry": "Bg", "relative_intensity": null, "raman_active": true, "kinetic_energy": "O 99%"}, {"frequency_cm-1": 216, "symmetry": "Au (∥ b)", "relative_intensity": 0, "raman_active": false, "kinetic_energy": "Zn 49%, La 36%"}, {"frequency_cm-1": 224, "symmetry": "Bu (⊥ b)", "relative_intensity": 10, "raman_active": false, "kinetic_energy": "Zn 64%, La 25%"}, {"frequency_cm-1": 235, "symmetry": "Ag", "relative_intensity": null, "raman_active": true, "kinetic_energy": "O 96%"}, {"frequency_cm-1": 259, "symmetry": "Ag", "relative_intensity": null, "raman_active": true, "kinetic_energy": "O 97%"}, {"frequency_cm-1": 267, "symmetry": "Au (∥ b)", "relative_intensity": 0, "raman_active": false, "kinetic_energy": "O 94%"}, {"frequency_cm-1": 279, "symmetry": "Au (∥ b)", "relative_intensity": 0, "raman_active": false, "kinetic_energy": "O 96%"}, {"frequency_cm-1": 280, "symmetry": "Bu (⊥ b)", "relative_intensity": 19, "raman_active": false, "kinetic_energy": "O 91%"}, {"frequency_cm-1": 284, "symmetry": "Bu (⊥ b)", "relative_intensity": 21, "raman_active": false, "kinetic_energy": "O 84%, Pt 16%"}, {"frequency_cm-1": 295, "symmetry": "Bg", "relative_intensity": null, "raman_active": true, "kinetic_energy": "O 95%"}, {"frequency_cm-1": 319, "symmetry": "Ag", "relative_intensity": null, "raman_active": true, "kinetic_energy": "O 98%"}, {"frequency_cm-1": 321, "symmetry": "Bu (⊥ b)", "relative_intensity": 4, "raman_active": false, "kinetic_energy": "O 93%"}, {"frequency_cm-1": 322, "symmetry": "Au (∥ b)", "relative_intensity": 74, "raman_active": false, "kinetic_energy": "O 84%"}, {"frequency_cm-1": 351, "symmetry": "Bg", "relative_intensity": null, "raman_active": true, "kinetic_energy": "O 94%"}, {"frequency_cm-1": 366, "symmetry": "Ag", "relative_intensity": null, "raman_active": true, "kinetic_energy": "O 100%"}, {"frequency_cm-1": 366, "symmetry": "Au (∥ b)", "relative_intensity": 0, "raman_active": false, "kinetic_energy": "O 95%"}, {"frequency_cm-1": 371, "symmetry": "Bg", "relative_intensity": null, "raman_active": true, "kinetic_energy": "O 94%"}, {"frequency_cm-1": 374, "symmetry": "Ag", "relative_intensity": null, "raman_active": true, "kinetic_energy": "O 100%"}, {"frequency_cm-1": 387, "symmetry": "Bu (⊥ b)", "relative_intensity": 60, "raman_active": false, "kinetic_energy": "O 90%"}, {"frequency_cm-1": 388, "symmetry": "Au (∥ b)", "relative_intensity": 2, "raman_active": false, "kinetic_energy": "O 94%"}, {"frequency_cm-1": 395, "symmetry": "Bu (⊥ b)", "relative_intensity": 100, "raman_active": false, "kinetic_energy": "O 88%"}, {"frequency_cm-1": 431, "symmetry": "Au (∥ b)", "relative_intensity": 12, "raman_active": false, "kinetic_energy": "O 96%"}, {"frequency_cm-1": 437, "symmetry": "Bu (⊥ b)", "relative_intensity": 3, "raman_active": false, "kinetic_energy": "O 99%"}, {"frequency_cm-1": 443, "symmetry": "Bg", "relative_intensity": null, "raman_active": true, "kinetic_energy": "O 100%"}, {"frequency_cm-1": 537, "symmetry": "Bu (⊥ b)", "relative_intensity": 0, "raman_active": false, "kinetic_energy": "O 90%", "motion": "stretches Pt–O and Zn–O"}, {"frequency_cm-1": 539, "symmetry": "Au (∥ b)", "relative_intensity": 94, "raman_active": false, "kinetic_energy": "O 90%", "motion": "stretches Pt–O and Zn–O"}, {"frequency_cm-1": 556, "symmetry": "Bu (⊥ b)", "relative_intensity": 78, "raman_active": false, "kinetic_energy": "O 92%", "motion": "stretches Pt–O and Zn–O"}, {"frequency_cm-1": 556, "symmetry": "Bu (⊥ b)", "relative_intensity": 82, "raman_active": false, "kinetic_energy": "O 91%", "motion": "stretches Pt–O and Zn–O"}, {"frequency_cm-1": 558, "symmetry": "Au (∥ b)", "relative_intensity": 0, "raman_active": false, "kinetic_energy": "O 90%", "motion": "stretches Pt–O"}, {"frequency_cm-1": 569, "symmetry": "Ag", "relative_intensity": null, "raman_active": true, "kinetic_energy": "O 100%", "motion": "stretches Pt–O and Zn–O"}, {"frequency_cm-1": 570, "symmetry": "Bg", "relative_intensity": null, "raman_active": true, "kinetic_energy": "O 100%", "motion": "stretches Pt–O"}, {"frequency_cm-1": 574, "symmetry": "Ag", "relative_intensity": null, "raman_active": true, "kinetic_energy": "O 100%", "motion": "stretches Pt–O and Zn–O"}, {"frequency_cm-1": 577, "symmetry": "Au (∥ b)", "relative_intensity": 5, "raman_active": false, "kinetic_energy": "O 90%", "motion": "stretches Pt–O"}, {"frequency_cm-1": 605, "symmetry": "Bg", "relative_intensity": null, "raman_active": true, "kinetic_energy": "O 99%", "motion": "stretches Pt–O and Zn–O"}, {"frequency_cm-1": 635, "symmetry": "Bg", "relative_intensity": null, "raman_active": true, "kinetic_energy": "O 100%", "motion": "stretches Pt–O and Zn–O"}, {"frequency_cm-1": 638, "symmetry": "Ag", "relative_intensity": null, "raman_active": true, "kinetic_energy": "O 100%", "motion": "stretches Pt–O and Zn–O"}]}, "structure": {"cell": {"a": 5.591, "b": 5.7, "c": 9.703, "beta": 125.19}, "sites": [["La", "4e", 0.2607, 0.0494, 0.7495], ["Zn", "2a", 0, 0, 0], ["Pt", "2d", 0.5, 0, 0.5], ["O", "4e", 0.1648, 0.0213, 0.2525], ["O", "4e", 0.2553, 0.7037, 0.0464], ["O", "4e", 0.3462, 0.2106, 0.0475]], "relaxed_in": "r²SCAN", "starting_structure": "a calculated one from the Open Quantum Materials Database"}, "ground_state": {"method": "r²SCAN", "program": "dft", "energy_above_hull_meV_per_atom": 0, "magnetic_order": "none"}, "notes_on_the_results": {"notes": ["The second strongest line, at 539 cm⁻¹, is 94% as strong as the strongest, so a small error could make them change places.", "The Born charges, as means over directions and each element's atoms, are 4.33 for La, 2.88 for Zn, 2.43 for Pt and −2.33 for O. A line's dipole needn't follow from the mean Born charges, since their principal values run from −3.31 to −1.60 for O."]}, "run_times": {"this_property": ["r²SCAN DFPT Γ-point phonons, permittivity and Born charges with their ground state (20 atoms, 75 k-points, further k-points of its own for the field's response): 84 s on 16 vCPUs (AMD EPYC)."]}}